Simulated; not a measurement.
{"formula": "K2Mo2O5(SeO3)2", "space_group": "Pnma", "property": "refractive index and optical absorption", "method": {"name": "r²SCAN by independent particles, moved to HSE06's gap, without excitons, local fields, phonons or spin–orbit coupling", "program": "dft", "known_error": "In our tests on 54 crystals with direct gaps over 1.2 eV, it missed the refractive index measured below the gap by 3% on average, while Abbe numbers were about a quarter too high, and absorption near the edge was often only half the measured."}, "notes": ["The onsets share the error of HSE06's gap. In our tests on 35 oxides of early transition metals to which it gave over 4 eV, HSE06's gap was always wider than the measured one, mostly an edge of absorption, by 1.0 eV on average.", "The remaining notes are on the crystal's structure and ground state.", "In a wide-gap oxide of Ti, V, Nb, Ta, Mo or W, the gap in r²SCAN is typically 0 to 15% below the measured edge of absorption, by our tests."], "structure": {"cell": {"a": 10.296, "b": 14.74, "c": 6.737}, "sites": [["K", "4a", 0, 0, 0], ["K", "4c", 0.028, 0.25, 0.0283], ["Mo", "8d", 0.1658, 0.1264, 0.4804], ["Se", "8d", 0.1607, 0.6145, 0.5094], ["O", "4c", 0.1228, 0.25, 0.4276], ["O", "8d", 0.0333, 0.6048, 0.6654], ["O", "8d", 0.0888, 0.1157, 0.7062], ["O", "8d", 0.1756, 0.6433, 0.0455], ["O", "8d", 0.1833, 0.5053, 0.4195], ["O", "8d", 0.2084, 0.127, 0.1595]], "relaxed_in": "r²SCAN", "starting_structure": "a calculated one from the Materials Project"}, "values": {"refractive_index_at_long_wavelengths": 1.99, "electronic_permittivity": 3.96, "refractive_index_at_589_nm": 2.06, "refractive_index_at_589_nm_by_polarisation": {"along a": 2.12, "along b": 2.08, "along c": 1.96}, "birefringence_at_long_wavelengths": 0.139, "birefringence_at_589_nm": 0.153, "abbe_number": 21, "onset_of_direct_absorption_at_1_per_μm_eV": 4.08, "onset_above_band_gap_eV": 0.02, "onset_of_direct_absorption_at_10_per_μm_eV": 4.27, "direct_absorption_at_589_nm_per_μm": 0, "efficiency_of_an_ideal_solar_cell_0.5_μm_thick_by_direct_absorption_percent": 0.0}, "ground_state": {"method": "r²SCAN", "program": "dft", "energy_above_hull_meV_per_atom": 0, "magnetic_order": "none"}, "notes_on_the_results": {"notes": ["Every transition is moved up by 0.99 eV, which makes the least direct gap 4.06 eV, as in HSE06. That is also its band gap.", "The transition across r²SCAN's least direct gap, at Γ, is weak: its Kane energy 2|p|²/m is 0.04 eV, as a mean over polarisations (0.00 along a, 0.00 along b and 0.12 along c). That is summed over the 2 transitions within about 0.03 eV of the lowest. The first transition at that point whose mean Kane energy is 1 eV or more lies 0.73 eV higher.", "Some polarisation reaches 1 per μm at 4.07 eV, and at 4.30 eV all of them do, a spread of 0.24 eV. By axis, it is first reached at 4.30 eV along a, 4.07 eV along b and 4.07 eV along c.", "Up to 11 eV, the mean ε₂, smoothed by 0.1 eV, has peaks of 4.8 at 5.3 eV, 4.8 at 5.8 eV and 4.0 at 8.8 eV."]}, "run_times": {"this_property": ["HSE06 single point with band energies (68 atoms, 6 k-points, bands at 7 k-points): 1.8 min on 32 vCPUs (Intel Xeon).", "r²SCAN single point with independent-particle optics (68 atoms, 24 k-points, 12-point k-mesh for the optics, 540 bands, k·p interpolation between the k-points): 3.7 min on 16 vCPUs (Intel Xeon).", "r²SCAN single point with independent-particle optics (68 atoms, 24 k-points, 1 k-point for the optics, 148 empty bands): 38 s on 16 vCPUs (AMD EPYC).", "Together these used 2.1 vCPU-hours."]}}